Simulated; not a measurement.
{"formula": "La5Si3N9", "space_group": "Cmce", "property": "phonon spectrum", "method": {"name": "harmonic phonons by finite displacements in r²SCAN", "program": "Our DFT code for the forces and phonopy 4.13 for the interpolation, with our own scripts for the force constants and sums", "known_error": "In our tests of r²SCAN, 11 of 136 crystals with a measured structure had an imaginary mode, and in 7 crystals whose lowest mode was at 20i to 73i cm⁻¹, VASP's lay within 9 cm⁻¹ of it."}, "notes": ["The force constants are from frozen waves at 6 distinct wavevectors, on a superlattice that is at least 15 Å across.", "The LO–TO splitting is from Born charges and ε∞ found by perturbation theory in our DFT code with r²SCAN.", "The optical frequencies at Γ are without the shift of the longitudinal modes.", "The zone's boundary is listed only where a wave doubles the cell.", "The dispersion's lines are in the reciprocal axes of the conventional cell, and run from Γ up to the wave that doubles the primitive cell. A point with * is interpolated, which is least sure for the lowest branches, and can make a real mode imaginary. At ζ = 0 the longitudinal modes have their shift for that direction. Only the lowest and the highest modes are listed, and … stands for the rest.", "A negative frequency is an imaginary one.", "Wavevectors q are in the reciprocal axes of the conventional cell.", "The remaining notes are on the crystal's structure and ground state.", "The gap in r²SCAN is typically 20 to 30% too narrow, by our tests."], "caution": "Some of these results are doubtful; see the notes after them.", "values": {"has_imaginary_modes": true, "most_imaginary_frequency_cm-1": -15, "most_imaginary_at": "q = (1, 0, 0)", "highest_frequency_cm-1": 1110, "optical_frequencies_at_gamma_cm-1": [45, 54, 55, 61, 61, 68, 71, 72, 74, 75, 77, 80, 81, 82, 82, 85, 86, 90, 91, 92, 92, 94, 100, 101, 103, 103, 107, 108, 111, 111, 114, 115, 119, 120, 122, 123, 125, 130, 132, 132, 134, 137, 138, 138, 142, 143, 143, 146, 152, 156, 156, 158, 162, 162, 163, 163, 164, 165, 169, 171, 174, 174, 175, 181, 182, 189, 191, 196, 202, 203, 204, 204, 212, 222, 222, 225, 230, 231, 232, 232, 235, 237, 239, 239, 246, 248, 249, 252, 258, 271, 272, 272, 276, 279, 287, 290, 301, 305, 306, 307, 313, 336, 339, 347, 348, 353, 361, 368, 368, 370, 373, 375, 375, 376, 387, 390, 401, 405, 406, 411, 412, 416, 421, 424, 425, 437, 438, 446, 446, 447, 451, 452, 455, 458, 461, 464, 481, 486, 491, 497, 500, 501, 503, 508, 513, 517, 524, 525, 527, 529, 535, 542, 551, 559, 565, 572, 580, 596, 599, 619, 624, 631, 631, 656, 665, 710, 711, 745, 746, 751, 751, 755, 765, 771, 778, 779, 781, 782, 795, 802, 805, 809, 811, 839, 851, 863, 863, 875, 894, 963, 973, 987, 987, 988, 988, 1060, 1060, 1070, 1070, 1095, 1095], "highest_longitudinal_frequency_at_gamma_cm-1": 1110, "frequencies_at_zone_boundary_cm-1": {"q = (1, 0, 0)": [-15, 54, 54, 55, 62, 63, 65, 65, 69, 70, 71, 75, 77, 82, 82, 84, 84, 85, 87, 87, 87, 91, 91, 94, 96, 101, 102, 102, 104, 108, 108, 109, 111, 111, 111, 115, 119, 122, 125, 126, 133, 133, 134, 136, 137, 139, 140, 144, 147, 147, 149, 152, 152, 159, 160, 160, 161, 162, 166, 168, 171, 173, 175, 179, 187, 192, 193, 196, 197, 198, 203, 204, 209, 212, 212, 214, 214, 216, 218, 227, 235, 236, 246, 247, 248, 248, 249, 251, 258, 258, 266, 266, 270, 277, 281, 287, 297, 301, 302, 307, 311, 312, 314, 320, 320, 324, 331, 332, 336, 343, 345, 348, 364, 368, 369, 374, 394, 394, 396, 397, 400, 400, 403, 419, 419, 423, 424, 431, 434, 444, 446, 447, 451, 459, 470, 476, 477, 479, 479, 485, 486, 487, 490, 494, 498, 499, 504, 506, 519, 520, 522, 526, 526, 542, 561, 562, 570, 584, 588, 592, 592, 593, 625, 625, 630, 637, 639, 644, 710, 710, 745, 746, 752, 752, 764, 766, 772, 779, 782, 786, 787, 788, 805, 806, 808, 835, 846, 851, 861, 874, 887, 893, 965, 970, 970, 976, 988, 988, 1064, 1066, 1076, 1076, 1107, 1108], "q = (0, 0, 1/2)": [31, 31, 35, 35, 56, 56, 66, 66, 71, 71, 72, 72, 76, 76, 79, 79, 82, 82, 84, 84, 86, 86, 90, 90, 97, 97, 100, 100, 103, 103, 107, 107, 113, 113, 115, 115, 121, 121, 125, 125, 132, 132, 135, 135, 138, 138, 142, 142, 146, 146, 149, 149, 158, 158, 160, 160, 164, 164, 166, 166, 167, 167, 171, 171, 174, 174, 183, 183, 194, 194, 195, 195, 206, 206, 210, 210, 223, 223, 225, 225, 235, 235, 238, 238, 241, 241, 245, 245, 252, 252, 267, 267, 269, 269, 279, 279, 288, 288, 295, 295, 309, 309, 311, 311, 345, 345, 346, 346, 352, 352, 365, 365, 370, 370, 380, 380, 382, 382, 394, 394, 401, 401, 415, 415, 418, 418, 433, 433, 434, 434, 446, 446, 449, 449, 453, 453, 469, 469, 479, 479, 491, 491, 501, 501, 502, 502, 503, 503, 526, 526, 532, 532, 535, 535, 550, 550, 559, 559, 580, 580, 597, 597, 621, 621, 631, 631, 661, 661, 710, 710, 746, 746, 752, 752, 759, 759, 779, 779, 784, 784, 788, 788, 798, 798, 829, 829, 844, 844, 863, 863, 893, 893, 977, 977, 987, 987, 996, 996, 1060, 1060, 1070, 1070, 1095, 1095], "q = (1, 0, 1/2)": [31, 31, 54, 54, 62, 62, 67, 67, 72, 72, 76, 76, 78, 78, 82, 82, 85, 85, 87, 87, 91, 91, 91, 91, 102, 102, 103, 103, 104, 104, 106, 106, 114, 114, 115, 115, 115, 115, 129, 129, 130, 130, 134, 134, 138, 138, 144, 144, 147, 147, 153, 153, 155, 155, 158, 158, 160, 160, 168, 168, 172, 172, 176, 176, 188, 188, 197, 197, 200, 200, 205, 205, 207, 207, 211, 211, 218, 218, 223, 223, 233, 233, 246, 246, 247, 247, 254, 254, 258, 258, 267, 267, 276, 276, 277, 277, 299, 299, 303, 303, 318, 318, 322, 322, 325, 325, 325, 325, 332, 332, 354, 354, 359, 359, 371, 371, 391, 391, 396, 396, 404, 404, 415, 415, 419, 419, 428, 428, 436, 436, 446, 446, 456, 456, 476, 476, 478, 478, 482, 482, 487, 487, 495, 495, 502, 502, 502, 502, 517, 517, 522, 522, 536, 536, 558, 558, 579, 579, 590, 590, 594, 594, 625, 625, 633, 633, 642, 642, 710, 710, 746, 746, 752, 752, 768, 768, 778, 778, 781, 781, 786, 786, 796, 796, 837, 837, 842, 842, 866, 866, 890, 890, 967, 967, 973, 973, 988, 988, 1065, 1065, 1076, 1076, 1107, 1107], "q = (1/2, 1/2, 0)": [54, 54, 59, 59, 59, 59, 66, 66, 68, 68, 71, 71, 79, 79, 83, 83, 86, 86, 91, 91, 96, 96, 97, 97, 100, 100, 103, 103, 106, 106, 110, 110, 114, 114, 114, 114, 122, 122, 125, 125, 135, 135, 137, 137, 137, 137, 143, 143, 147, 147, 151, 151, 152, 152, 157, 157, 164, 164, 166, 166, 174, 174, 179, 179, 182, 182, 191, 191, 199, 199, 205, 205, 208, 208, 214, 214, 220, 220, 224, 224, 233, 233, 237, 237, 244, 244, 252, 252, 256, 256, 263, 263, 276, 276, 280, 280, 290, 290, 302, 302, 311, 311, 312, 312, 326, 326, 332, 332, 337, 337, 356, 356, 359, 359, 370, 370, 387, 387, 394, 394, 405, 405, 414, 414, 423, 423, 430, 430, 442, 442, 455, 455, 458, 458, 466, 466, 470, 470, 482, 482, 491, 491, 496, 496, 501, 501, 506, 506, 514, 514, 526, 526, 543, 543, 551, 551, 564, 564, 576, 576, 605, 605, 609, 609, 647, 647, 651, 651, 710, 710, 743, 743, 761, 761, 763, 763, 778, 778, 782, 782, 785, 785, 807, 807, 815, 815, 850, 850, 871, 871, 880, 880, 966, 966, 973, 973, 1026, 1026, 1028, 1028, 1093, 1093, 1094, 1094], "q = (1/2, 1/2, 1/2)": [55, 55, 60, 60, 62, 62, 66, 66, 68, 68, 70, 70, 78, 78, 85, 85, 89, 89, 90, 90, 94, 94, 96, 96, 101, 101, 101, 101, 106, 106, 111, 111, 113, 113, 114, 114, 123, 123, 125, 125, 133, 133, 134, 134, 142, 142, 142, 142, 146, 146, 150, 150, 156, 156, 156, 156, 167, 167, 168, 168, 174, 174, 178, 178, 182, 182, 193, 193, 193, 193, 206, 206, 208, 208, 215, 215, 219, 219, 224, 224, 234, 234, 234, 234, 247, 247, 254, 254, 254, 254, 266, 266, 276, 276, 277, 277, 291, 291, 298, 298, 314, 314, 321, 321, 324, 324, 327, 327, 338, 338, 349, 349, 362, 362, 368, 368, 389, 389, 391, 391, 403, 403, 411, 411, 427, 427, 428, 428, 449, 449, 450, 450, 462, 462, 466, 466, 474, 474, 480, 480, 493, 493, 494, 494, 502, 502, 504, 504, 520, 520, 520, 520, 542, 542, 552, 552, 567, 567, 574, 574, 607, 607, 607, 607, 649, 649, 650, 650, 710, 710, 743, 743, 762, 762, 763, 763, 779, 779, 782, 782, 787, 787, 792, 792, 833, 833, 844, 844, 872, 872, 879, 879, 969, 969, 970, 970, 1027, 1027, 1028, 1028, 1093, 1093, 1094, 1094]}, "dispersion_cm-1": {"(ζ, 0, 0)": {"ζ = 0": [0, 0, 0, 45, 54, 55, 61, 61, 68, 71, 72, 75, 76, 77, 80, 81, 82, "…", 1060, 1070, 1070, 1095, 1095], "ζ = 1/2*": [41, 52, 57, 60, 63, 64, 67, 68, 70, 72, 75, 75, 79, 80, 83, "…", 1033, 1041, 1089, 1089, 1094, 1095], "ζ = 1": [-15, 54, 54, 55, 62, 63, 65, 65, 69, 70, 71, 75, 77, 82, 83, "…", 1064, 1066, 1076, 1076, 1107, 1108]}, "(0, ζ, 0)": {"ζ = 0": [0, 0, 0, 45, 54, 55, 61, 61, 68, 71, 72, 74, 75, 77, 80, 81, 82, "…", 1060, 1070, 1070, 1095, 1110], "ζ = 1/2*": [41, 48, 49, 49, 59, 61, 66, 68, 70, 71, 75, 75, 77, 78, 80, "…", 1063, 1073, 1073, 1103, 1109], "ζ = 1": [-15, 54, 54, 55, 62, 63, 65, 65, 69, 70, 71, 75, 77, 82, 83, "…", 1064, 1066, 1076, 1076, 1107, 1108]}, "(0, 0, ζ)": {"ζ = 0": [0, 0, 0, 45, 54, 55, 61, 62, 68, 71, 73, 74, 75, 77, 80, 81, 82, "…", 1060, 1070, 1070, 1095, 1095], "ζ = 1/4*": [16, 18, 35, 41, 50, 55, 56, 69, 71, 71, 73, 73, 75, 76, 78, "…", 1060, 1070, 1070, 1095, 1095], "ζ = 1/2": [31, 31, 35, 35, 56, 56, 66, 66, 71, 71, 72, 72, 76, 76, 79, 79, 82, 82, 84, 84, 86, 86, 90, 90, 97, 97, 100, 100, 103, 103, "…", 987, 987, 996, 996, 1060, 1060, 1070, 1070, 1095, 1095]}}, "density_of_states": {"bin_width_cm-1": 100, "percent_of_modes": [13, 22, 14, 11, 12, 8, 3, 7, 4, 2, 3, 0], "percent_imaginary": "<0.1"}, "mean_frequency_cm-1": null, "zero_point_energy_meV_per_atom": null, "vibrational_entropy_J_per_K_mol_atoms": null, "isochoric_heat_capacity_J_per_K_mol_atoms": null}, "structure": {"cell": {"a": 10.677, "b": 11.435, "c": 16.032}, "sites": [["La", "8d", 0.2068, 0, 0], ["La", "8f", 0, 0.0038, 0.3863], ["La", "8f", 0, 0.0179, 0.8378], ["La", "16g", 0.2106, 0.2436, 0.6305], ["Si", "8e", 0.25, 0.0357, 0.25], ["Si", "8f", 0, 0.2223, 0.2737], ["Si", "8f", 0, 0.2381, 0.4824], ["N", "8f", 0, 0.1365, 0.0444], ["N", "8f", 0, 0.1626, 0.7056], ["N", "8f", 0, 0.2299, 0.8757], ["N", "16g", 0.1246, 0.1304, 0.2575], ["N", "16g", 0.1312, 0.1471, 0.4996], ["N", "16g", 0.2382, 0.0354, 0.8453]], "relaxed_in": "r²SCAN", "starting_structure": "a calculated one from the Materials Project"}, "ground_state": {"method": "r²SCAN", "program": "our DFT code", "energy_above_hull_meV_per_atom": 0, "magnetic_order": "none"}, "notes_on_the_results": {"notes": ["There are imaginary modes at 1 of the 6 wavevectors that were calculated. The lowest calculated mode is 15i cm⁻¹ at the zone-boundary point q = (1, 0, 0). It has 52% of its kinetic energy on La and 46% on N. N moves furthest. So the crystal would probably distort at 0 K, unless zero-point motion prevents it. Heat can make such a structure stable, which harmonic phonons can't show.", "The sums over the modes don't count as values, since they need every mode to be real. With every imaginary mode taken as a real one of the same size, the sums over the zone give a mean frequency of 386 cm⁻¹, a zero-point energy of 71.7 meV per atom, and at 298 K an entropy of 21.0 and a heat capacity of 18.4 J/(K·mol of atoms). The lowest gap in the spectrum runs from 665 to 709 cm⁻¹."]}, "run_times": {"this_property": ["Our DFT code, r²SCAN single point, 251 runs: from 30 s (68 atoms, 32 k-points) to 7.7 min (136 atoms, 16 k-points) on 16 vCPUs, summing to 12 h.", "Our DFT code, r²SCAN DFPT permittivity and Born charges with their ground state (68 atoms, 16 k-points, further k-points of its own for the field's response): 3.1 min on 16 vCPUs (Intel Xeon).", "phonopy, phonon spectrum and thermal properties from given force constants (68 atoms): 19 s on 4 vCPUs (AMD EPYC).", "phonopy, phonon density of states from given force constants (68 atoms): 4 s on 4 vCPUs (AMD EPYC).", "phonopy, phonon dispersion from given force constants (68 atoms): 3 s on 4 vCPUs (AMD EPYC).", "Together these used 198 vCPU-hours."]}}